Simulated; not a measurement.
{"formula": "CaAl2Si2O7(OH)2·H2O", "space_group": "Pnma", "property": "electric field gradients and quadrupole couplings", "method": {"name": "r²SCAN", "program": "dft", "known_error": "In our tests on 74 crystals, 83 quadrupole couplings of various elements lay typically 10% from the measured ones, and within 25% four times in five, though small ones can be far off."}, "notes": ["The gradients are for atoms at rest. Vzz is the tensor's principal value of largest size. A coupling is the size of eQVzz/h, for the isotope's tabulated quadrupole moment Q (Stone, IAEA, INDC(NDS)-0833, 2021). A site's number counts its element's sites in the structure's order.", "Our tests had no ²H. Where water or a CH₃, NH₃ or NH₄ group turns, a measured coupling is an average, and can be far smaller.", "The remaining notes are on the crystal's structure and ground state.", "The gap in r²SCAN is typically 20 to 30% too narrow, by our tests."], "caution": "Some of these results are doubtful; see the notes after them.", "values": {"sites": {"Ca": {"Vzz_1e21_V_per_m2": -1.42, "asymmetry": 1.0, "isotope": "43Ca", "quadrupole_coupling_size_MHz": 1.4, "highest_NQR_line_MHz": 0.268}, "Al1": {"Vzz_1e21_V_per_m2": 2.3, "asymmetry": 0.14, "Vzz_axis": "at 87° to its shortest bond (to O)", "isotope": "27Al", "quadrupole_coupling_size_MHz": 8.15, "highest_NQR_line_MHz": 2.44}, "Al2": {"Vzz_1e21_V_per_m2": 1.75, "asymmetry": 0.21, "Vzz_axis": "at 86° to its shortest bond (to O)", "isotope": "27Al", "quadrupole_coupling_size_MHz": 6.2, "highest_NQR_line_MHz": 1.85}, "H1": {"Vzz_1e21_V_per_m2": 4.26, "asymmetry": 0.02, "isotope": "2H", "quadrupole_coupling_size_MHz": 0.294, "highest_NQR_line_MHz": 0.222}, "H2": {"Vzz_1e21_V_per_m2": 4.22, "asymmetry": 0.13, "isotope": "2H", "quadrupole_coupling_size_MHz": 0.291, "highest_NQR_line_MHz": 0.228}, "H3": {"Vzz_1e21_V_per_m2": 2.57, "asymmetry": 0.18, "isotope": "2H", "quadrupole_coupling_size_MHz": 0.178, "highest_NQR_line_MHz": 0.142}, "H4": {"Vzz_1e21_V_per_m2": 3.16, "asymmetry": 0.03, "isotope": "2H", "quadrupole_coupling_size_MHz": 0.219, "highest_NQR_line_MHz": 0.166}, "Si1": {"Vzz_1e21_V_per_m2": 2.77, "asymmetry": 0.13}, "Si2": {"Vzz_1e21_V_per_m2": 2.58, "asymmetry": 0.31}, "O1": {"Vzz_1e21_V_per_m2": 11.6, "asymmetry": 0.58, "isotope": "17O", "quadrupole_coupling_size_MHz": 7.18, "highest_NQR_line_MHz": 2.04}, "O2": {"Vzz_1e21_V_per_m2": -5.8, "asymmetry": 0.93, "isotope": "17O", "quadrupole_coupling_size_MHz": 3.59, "highest_NQR_line_MHz": 0.96}, "O3": {"Vzz_1e21_V_per_m2": -14.3, "asymmetry": 0.82, "isotope": "17O", "quadrupole_coupling_size_MHz": 8.84, "highest_NQR_line_MHz": 2.41}, "O4": {"Vzz_1e21_V_per_m2": 7.49, "asymmetry": 0.64, "isotope": "17O", "quadrupole_coupling_size_MHz": 4.63, "highest_NQR_line_MHz": 1.3}, "O5": {"Vzz_1e21_V_per_m2": -5.97, "asymmetry": 0.82, "isotope": "17O", "quadrupole_coupling_size_MHz": 3.7, "highest_NQR_line_MHz": 1.01}, "O6": {"Vzz_1e21_V_per_m2": 8.49, "asymmetry": 0.5, "isotope": "17O", "quadrupole_coupling_size_MHz": 5.25, "highest_NQR_line_MHz": 1.51}, "O7": {"Vzz_1e21_V_per_m2": 5.3, "asymmetry": 0.76, "isotope": "17O", "quadrupole_coupling_size_MHz": 3.28, "highest_NQR_line_MHz": 0.903}, "O8": {"Vzz_1e21_V_per_m2": 5.21, "asymmetry": 0.83, "isotope": "17O", "quadrupole_coupling_size_MHz": 3.22, "highest_NQR_line_MHz": 0.877}}}, "structure": {"cell": {"a": 13.09, "b": 5.86, "c": 8.774}, "sites": [["Ca", "4c", 0.2486, 0.25, 0.0805], ["Al", "4a", 0, 0, 0], ["Al", "4b", 0, 0, 0.5], ["H", "4c", 0.1006, 0.25, 0.3198], ["H", "4c", 0.2167, 0.25, 0.4508], ["H", "4c", 0.3284, 0.25, 0.3801], ["H", "4c", 0.4716, 0.25, 0.2815], ["Si", "4c", 0.1345, 0.25, 0.7278], ["Si", "4c", 0.3685, 0.25, 0.73], ["O", "4c", 0.0395, 0.25, 0.3804], ["O", "4c", 0.0657, 0.25, 0.8847], ["O", "4c", 0.2537, 0.25, 0.3558], ["O", "4c", 0.2513, 0.25, 0.7994], ["O", "4c", 0.4374, 0.25, 0.8868], ["O", "4c", 0.4493, 0.25, 0.3887], ["O", "8d", 0.1157, 0.5219, 0.1288], ["O", "8d", 0.1208, 0.0266, 0.6211]], "relaxed_in": "r²SCAN", "starting_structure": "a measured one from the Crystallography Open Database"}, "ground_state": {"method": "r²SCAN", "program": "dft", "energy_above_hull_meV_per_atom": 0, "magnetic_order": "none"}, "notes_on_the_results": {"notes": ["By Löwdin's projections, Al1's p orbital along the axis of Vzz holds 0.40 electrons, and the two across it 0.42 each on average; Al2's p orbital along the axis of Vzz holds 0.39 electrons, and the two across it 0.42 each on average. These counts move charge from anions to cations, so they compare only between sites with like neighbours, and to about 0.03 electron. In our tests an imbalance of under 0.2 electron followed the gradient poorly.", "Where the asymmetry is near 1, Vzz's sign and axis say little."]}, "run_times": {"this_property": ["r²SCAN single point with electric field gradients (76 atoms, 60 k-points): 16 s on 16 vCPUs (AMD EPYC).", "r²SCAN single point (76 atoms, 60 k-points): 22 s on 16 vCPUs (AMD EPYC).", "Together these used 10 vCPU-minutes."]}}